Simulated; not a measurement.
{"property": "hyperfine couplings of a paramagnetic defect, as ESR and ENDOR would see them", "host": "diamond", "formula": "C", "defect": "As on a site of C next to an interstitial C", "symbol": "As_C–C_i", "charge": 0, "spin_S": "1/2", "method": "Every coupling is calculated by DFT, and not measured, in the plane-wave PAW program VASP 6.6.1 (a patched build), with the tensors as in Szász, Hornos, Marsman and Gali (Phys. Rev. B 88, 075202). Each is under its method's name: the screened hybrid HSE06; DD-PBE0, an unscreened hybrid with a share of 1/ε∞ = 0.173 of exact exchange (with ε∞ from r²SCAN in our DFT code); the meta-GGA r²SCAN; or the GGA PBEsol. With less exact exchange a trapped carrier tends to spread further. The cell has 216 sites, on r²SCAN's lattice from our DFT code, with the Γ point alone, a cutoff of 400 eV and the PAW files As_GW and C. The starting structure and the spin came from an earlier search over sites, shapes and spins, in r²SCAN and HSE06 in our DFT code. HSE06 relaxed it at that spin, aiming at forces under 0.05 eV/Å. Each method was then made self-consistent at that one structure and spin, from HSE06's orbitals. The contact term includes VASP's perturbative term for the core's polarisation at C, which VASP finds with a GGA's potential in every method. It leaves out the frozen core's polarisation at As. The calculation is scalar-relativistic, with no spin–orbit coupling, and so has no g shift and no orbital term. It has no vibrations either. Nuclear spins, moments and abundances are from EasySpin's table, after Stone (IAEA INDC(NDS)-0658 and 0650).", "lab_check": "For nuclei other than transition-metal guests' own, the method passed its check against 73 measured couplings of 45 centres: HSE06's median error in a coupling's size was 7%, with 65 within 30%. DD-PBE0's was 7%, r²SCAN's 10% and PBEsol's 19%. HSE06's median error in 16 measured quadrupole couplings' sizes was 8%, and 58 of 71 centres had the point group of their source's model. Signs weren't checked, and many of the measured values were read from abstracts or from others' tables. Another 8 measured centres have no finished calculation.", "known_error": "In tests in HSE06 on a few centres, the largest coupling of the atom with the most spin changed by up to 7% in a cell twice as large (5 centres, in SiC, AlN, Si₃N₄ and HfO₂), by up to 3% with a higher cutoff and finer grids (9 centres), and by under 1% when relaxed further (10). In the first two of those tests, weaker couplings changed by up to 11% and 6%. All of those were at the Γ point. For five more centres in smaller cells of InGaZnO₄, In₂O₃ and ZnO, three of them at a mean-value point, the higher cutoff and finer grids changed none by over 4%. In narrower gaps the spin reaches further, and the errors are larger: for Se⁺ in Si, in PBEsol, 512 sites on a mesh changed the nearest Si's coupling by about 20%, and a weaker one by over a factor of two. Each PAW file was tested on a few small radicals or free ions, against all-electron X2C in PySCF in the same functional, with the coupling's operator by our own code. Each isotope below has VASP's error in a for the worst test with s-like spin, and for the worst with pure p or d spin, whose a comes from polarisation alone, where there was such a test. Those errors are percentages of the all-electron HSE06 value, and a positive one lies on the side away from zero. With p or d spin, much of r²SCAN's and PBEsol's difference from HSE06 in a is this error in the core's treatment, so b and the atoms' spins compare the functionals more fairly. The field gradients weren't tested in that way. Quadrupole couplings of B, Zn, Ga, Ge and In may be somewhat off. Searching 61 defects again, with three times the random moves, found a lower state at 7 of their 183 stable charges (4%).", "definitions": "Couplings are for H = S·A·I, with the state's whole spin S, and include the sign of the isotope's magnetic moment. The isotropic part a is the contact term. The axial part b is half of the dipolar principal value of largest size, so an axial tensor has a + 2b along its axis and a − b across it. At g = 2, 28.0 MHz splits a line by 1 mT. Vzz is the electric field gradient's principal value of largest size, and η is |Vxx − Vyy|/|Vzz|. In the methods other than HSE06, b and Vzz are from the principal values whose axes lie nearest to HSE06's. An atom's spin is the net spin, in electrons, of all the space that is nearer to it than to any other atom, so a vacancy's is shared among its neighbours. The parts by angular momentum are those within its PAW sphere, which misses much of a diffuse orbital and can take in some of a neighbour's. Places are in Å from the defect's middle. They and the axes are in the Cartesian frame of the primitive cell below. A small v is a vacancy.", "notes": ["Its atoms have moved so far from their sites that its name describes it poorly."], "structure_in_HSE06": {"in_words": "One As lies on a 4-fold site of C, with 5 C at 1.79 to 2.01 Å. One C lies 0.68 Å from a 4-fold site of C, with 3 C at 1.33 to 1.45 Å and 1 As at 2.01 Å. Those two atoms are 2.01 Å apart. Of the host's other atoms, these have drawn apart: C–C from 1.54 to 2.22 Å and C–C from 1.54 to 2.22 Å.", "atoms_as_element_x_y_z_spin": ["C -0.37 -0.61 -0.37 0.00", "As 1.00 -0.05 1.00 0.00", "C -0.63 0.67 -0.63 0.66", "C -1.51 -1.12 0.37 0.04", "C 0.37 -1.12 -1.51 0.04", "C 2.22 -1.06 0.16 0.00", "C 0.16 -1.06 2.22 0.00", "C 0.22 1.38 0.22 0.00", "C 2.14 0.96 2.14 0.00", "C -0.65 -1.95 1.29 0.01", "C 1.29 -1.95 -0.65 0.01"]}, "spin_on_all_atoms_by_element": {"HSE06": {"As": 0.0, "C": 1.0}, "DD-PBE0": {"As": 0.0, "C": 1.0}, "r²SCAN": {"As": 0.0, "C": 0.99}, "PBEsol": {"As": 0.0, "C": 1.0}}, "isotopes": {"¹³C": {"I": "1/2", "γ/2π_MHz/T": 10.708, "natural_abundance_percent": 1.07, "tests_on_radicals": {"with s-like spin": {"all_electron_a_in_HSE06_MHz": 288, "VASP's_error_percent": {"HSE06": 1, "r²SCAN": 9, "PBEsol": 5}}, "with pure p spin": {"all_electron_a_in_HSE06_MHz": 83.2, "VASP's_error_percent": {"HSE06": 5, "r²SCAN": 40, "PBEsol": 19}}, "VASP's_error_in_b_in_HSE06_percent": 3}}, "⁷⁵As": {"I": "3/2", "γ/2π_MHz/T": 7.315, "Q_barn": 0.314, "natural_abundance_percent": 100.0, "tests_on_radicals": {"with s-like spin": {"all_electron_a_in_HSE06_MHz": 1127, "VASP's_error_percent": {"HSE06": 2, "r²SCAN": -3, "PBEsol": 3}}, "with pure p spin": {"all_electron_a_in_HSE06_MHz": -25.0, "VASP's_error_percent": {"HSE06": 43, "r²SCAN": 218, "PBEsol": -30}}, "VASP's_error_in_b_in_HSE06_percent": 1}}}, "about_the_shells": "No symmetry was imposed on the runs. The approximate point group has those of the crystal's operations that keep the nearby atoms within 0.07 Å (0.2 Å in a flexible network, if its bonds match), and the main spins and their couplings within 15%, in HSE06 or on a mesh if one was run. Spins and tensors are averaged over it, since the supercell and its k-point often have less symmetry than the defect. Where they split like nuclei by more than that, the group found is too low. A shell is the nuclei of one element that lie about as far from the defect's middle and whose principal values match within about 5% of the largest, by symmetry or by chance. Its values are their mean, and its place, neighbours and axis are those of one of them. Only the defect's own atoms, those with the most spin and the most strongly coupled are given, and none that lies nearly as close to the defect's image in the next cell. The values are for one frozen structure, whose spin can be gathered on fewer atoms than ESR finds. A real centre that hops or tunnels between like distortions shows their average, and one on another of the host's sites may differ.", "approximate_point_group": "Cs", "shells": [{"nucleus": "¹³C", "count": 1, "role": "the defect's own and the one with the most spin in HSE06", "place_Å": "-0.63 0.67 -0.63", "neighbours": "3 C at 1.33 to 1.40 Å", "spin_on_each_atom": {"HSE06": 0.661, "DD-PBE0": 0.65, "r²SCAN": 0.665, "PBEsol": 0.604}, "spin_in_its_sphere_in_HSE06": {"s": 0.025, "p": 0.425}, "isotropic_a_MHz": {"HSE06": 80.4, "DD-PBE0": 72.0, "r²SCAN": 128, "PBEsol": 48.6}, "core's_part_of_a_in_HSE06_MHz": -93.4, "axial_b_MHz": {"HSE06": 78.9, "DD-PBE0": 78.2, "r²SCAN": 81.4, "PBEsol": 72.6}, "principal_values_in_HSE06_MHz": [238, 1.91, 0.98], "axis_of_b_in_HSE06": "0.71 0.00 -0.71"}, {"nucleus": "¹³C", "count": 1, "role": "the defect's own", "place_Å": "-0.37 -0.61 -0.37", "from_the_nearest_atom_with_the_most_spin_Å": 1.33, "neighbours": "3 C at 1.33 to 1.45 Å and 1 As at 2.01 Å", "spin_on_each_atom": {"HSE06": 0.001, "DD-PBE0": 0.002, "r²SCAN": -0.004, "PBEsol": 0.009}, "spin_in_its_sphere_in_HSE06": {"s": -0.004, "p": -0.014}, "isotropic_a_MHz": {"HSE06": -26.2, "DD-PBE0": -24.2, "r²SCAN": -25.2, "PBEsol": -19.1}, "core's_part_of_a_in_HSE06_MHz": 2.56, "axial_b_MHz": {"HSE06": -2.15, "DD-PBE0": -2.2, "r²SCAN": -1.99, "PBEsol": -2.32}, "principal_values_in_HSE06_MHz": [-30.5, -24.8, -23.3], "axis_of_b_in_HSE06": "0.69 0.21 0.69"}, {"nucleus": "⁷⁵As", "count": 1, "role": "the defect's own", "place_Å": "1.00 -0.05 1.00", "from_the_nearest_atom_with_the_most_spin_Å": 2.41, "neighbours": "5 C at 1.79 to 2.01 Å", "spin_on_each_atom": {"HSE06": 0.004, "DD-PBE0": 0.004, "r²SCAN": 0.004, "PBEsol": 0.003}, "spin_in_its_sphere_in_HSE06": {"p": 0.002}, "isotropic_a_MHz": {"HSE06": 3.81, "DD-PBE0": 2.71, "r²SCAN": 3.59, "PBEsol": -1.4}, "axial_b_MHz": {"HSE06": 0.77, "DD-PBE0": 0.7, "r²SCAN": 1.02, "PBEsol": 0.42}, "principal_values_in_HSE06_MHz": [5.35, 3.35, 2.72], "axis_of_b_in_HSE06": "0.68 -0.28 0.68", "quadrupole_coupling_eQVzz/h_MHz": {"HSE06": -38.5, "DD-PBE0": -36.8, "r²SCAN": -35.4, "PBEsol": -32.2}, "η_in_HSE06": 0.37}, {"nucleus": "¹³C", "count": 2, "place_Å": "0.37 -1.12 -1.51", "from_the_nearest_atom_with_the_most_spin_Å": 2.22, "neighbours": "4 C at 1.45 to 1.58 Å", "spin_on_each_atom": {"HSE06": 0.041, "DD-PBE0": 0.041, "r²SCAN": 0.042, "PBEsol": 0.041}, "spin_in_its_sphere_in_HSE06": {"s": 0.009, "p": 0.025}, "isotropic_a_MHz": {"HSE06": 66.4, "DD-PBE0": 65.9, "r²SCAN": 70.5, "PBEsol": 66.1}, "core's_part_of_a_in_HSE06_MHz": -3.99, "axial_b_MHz": {"HSE06": 5.5, "DD-PBE0": 5.47, "r²SCAN": 5.63, "PBEsol": 5.31}, "principal_values_in_HSE06_MHz": [77.4, 61.4, 60.3], "axis_of_b_in_HSE06": "-0.42 0.75 0.50"}, {"nucleus": "¹³C", "count": 2, "place_Å": "-2.43 1.87 -0.60", "from_the_nearest_atom_with_the_most_spin_Å": 2.17, "neighbours": "4 C at 1.50 to 1.56 Å", "spin_on_each_atom": {"HSE06": 0.034, "DD-PBE0": 0.034, "r²SCAN": 0.034, "PBEsol": 0.034}, "spin_in_its_sphere_in_HSE06": {"s": 0.006, "p": 0.016}, "isotropic_a_MHz": {"HSE06": 43.4, "DD-PBE0": 42.7, "r²SCAN": 46.1, "PBEsol": 40.7}, "core's_part_of_a_in_HSE06_MHz": -2.57, "axial_b_MHz": {"HSE06": 3.92, "DD-PBE0": 3.9, "r²SCAN": 3.99, "PBEsol": 3.78}, "principal_values_in_HSE06_MHz": [51.2, 39.8, 39.1], "axis_of_b_in_HSE06": "0.62 -0.62 -0.48"}, {"nucleus": "¹³C", "count": 2, "place_Å": "-0.63 1.96 1.24", "from_the_nearest_atom_with_the_most_spin_Å": 2.27, "neighbours": "4 C at 1.45 to 1.59 Å", "spin_on_each_atom": {"HSE06": 0.028, "DD-PBE0": 0.028, "r²SCAN": 0.029, "PBEsol": 0.028}, "spin_in_its_sphere_in_HSE06": {"s": 0.004, "p": 0.015}, "isotropic_a_MHz": {"HSE06": 30.6, "DD-PBE0": 29.9, "r²SCAN": 32.4, "PBEsol": 27.9}, "core's_part_of_a_in_HSE06_MHz": -2.68, "axial_b_MHz": {"HSE06": 3.48, "DD-PBE0": 3.46, "r²SCAN": 3.56, "PBEsol": 3.34}, "principal_values_in_HSE06_MHz": [37.6, 27.5, 26.8], "axis_of_b_in_HSE06": "-0.45 0.60 0.67"}, {"nucleus": "¹³C", "count": 1, "place_Å": "0.22 1.38 0.22", "from_the_nearest_atom_with_the_most_spin_Å": 1.4, "neighbours": "3 C at 1.40 to 1.45 Å and 1 As at 1.81 Å", "spin_on_each_atom": {"HSE06": 0.0, "DD-PBE0": 0.002, "r²SCAN": -0.005, "PBEsol": 0.007}, "spin_in_its_sphere_in_HSE06": {"s": -0.004, "p": -0.018}, "isotropic_a_MHz": {"HSE06": -29.1, "DD-PBE0": -27.2, "r²SCAN": -31.0, "PBEsol": -21.3}, "core's_part_of_a_in_HSE06_MHz": 3.44, "axial_b_MHz": {"HSE06": -1.38, "DD-PBE0": -1.43, "r²SCAN": -1.22, "PBEsol": -1.6}, "principal_values_in_HSE06_MHz": [-31.9, -27.8, -27.7], "axis_of_b_in_HSE06": "-0.42 0.80 -0.42"}, {"nucleus": "¹³C", "count": 1, "place_Å": "-1.56 1.09 -1.56", "from_the_nearest_atom_with_the_most_spin_Å": 1.38, "neighbours": "4 C at 1.38 to 1.55 Å", "spin_on_each_atom": {"HSE06": 0.002, "DD-PBE0": 0.004, "r²SCAN": -0.002, "PBEsol": 0.011}, "spin_in_its_sphere_in_HSE06": {"s": -0.004, "p": -0.015}, "isotropic_a_MHz": {"HSE06": -24.4, "DD-PBE0": -22.6, "r²SCAN": -24.5, "PBEsol": -17.6}, "core's_part_of_a_in_HSE06_MHz": 2.81, "axial_b_MHz": {"HSE06": -1.79, "DD-PBE0": -1.8, "r²SCAN": -1.68, "PBEsol": -1.92}, "principal_values_in_HSE06_MHz": [-28.0, -23.4, -21.9], "axis_of_b_in_HSE06": "0.03 1.00 0.03"}], "agreement_between_methods": {"about": "Each is against HSE06. The overlap is 1 − Σ|s − s′|/Σ(|s| + |s′|) over all atoms, and is 1 where their spins are the same. The counts and the mean are over the shells above that have a principal value of 5 MHz or more in HSE06, and the mean is of the changes' sizes, in the principal value whose axis lies nearest to that of HSE06's largest.", "DD-PBE0": {"overlap_of_the_atoms'_spins": 0.99, "shells_with_the_same_sign_of_a": "8 of 8", "same_strongest_shell": true, "mean_change_in_the_largest_principal_value_percent": 6}, "r²SCAN": {"overlap_of_the_atoms'_spins": 0.98, "shells_with_the_same_sign_of_a": "8 of 8", "same_strongest_shell": true, "mean_change_in_the_largest_principal_value_percent": 7}, "PBEsol": {"overlap_of_the_atoms'_spins": 0.94, "shells_with_the_same_sign_of_a": "7 of 8", "same_strongest_shell": true, "mean_change_in_the_largest_principal_value_percent": 27}}, "host_crystal": {"space_group": "Fd-3m", "primitive_cell_Å": ["0.0000 1.7799 -1.7799", "-1.7799 -1.7799 0.0000", "0.0000 1.7799 1.7799"], "supercell_matrix": [[-3, 0, 3], [-3, 0, -3], [-3, -6, -3]], "nearest_image_Å": 10.7}, "run_times": ["a rough start in PBEsol or PBEsol+U, an HSE06 relaxation, and the couplings in HSE06 and then in the three other methods, in VASP (217 atoms): 2,875 s on 16 vCPUs (AMD EPYC)."]}